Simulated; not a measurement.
{"material": "amorphous Ta₀.₆Al₀.₄O₂.₁ on InGaAs₂", "family": "amorphous insulators on silicon, germanium and other cubic channels", "design": {"channel": "InGaAs2", "host": "Ta", "guest": "Al", "share": 0.4, "nitrogen": 0}, "what": "one periodic stack of amorphous Ta₀.₆Al₀.₄O₂.₁ and InGaAs₂(001), with two interfaces", "formula": "Al19Ga24In24Ta29As40O113", "method": "A stack is periodic, with two abrupt interfaces on InGaAs₂(001), and has no native oxide, interlayer, hydrogen or fixed charge. Both of the channel's faces end in Ga and In. The insulator has just enough extra anions to take the electrons of the faces' cut bonds. The channel is an unstrained, ordered cell of eight atoms, and not a random alloy. The insulator was melted and quenched between the faces by the learned potential PET-MAD, with every mass set to 25 u, under restraints that keep the channel whole, its back bonds free of anions, the anions apart and the film unpolarised. Then r²SCAN relaxed it for up to about eight steps at one k-point, with the channel's inner planes held, and lined up the two sides by the potentials at their atoms. The insulator's edges are medians over 6 cells of the glass alone, which PET-MAD quenched and r²SCAN relaxed. They are from PBE0 with 1/ε∞ of exact exchange, in one snapshot of PET-MAD's zero-point and 300 K vibrations. The channel's edges are HSE06's at r²SCAN's lattice, with the valence edge raised as spin–orbit coupling raises r²SCAN's. The code is our DFT code, but for the channel's lattice and spin–orbit shift and the glass's ε∞, which are VASP's.", "check_against_measurements": {"summary": "This method failed its check, against internal photoemission from one group on 12 channels and photoemission from seven groups on silicon. Between channels, a change in the insulator's conduction edge over the channel's valence edge was 0.68 eV off (root mean square), where 0.5 was allowed and predicting no change gives 0.70. A change of insulator was 0.69 eV off for electrons, against 0.64, and 0.87 for holes, against 0.92. Without silica, both were about twice as far off as predicting no change. Against internal photoemission, the conduction edges of insulators other than silica lay 0.5 eV too low on silicon, on average, and 0.5 eV too high on germanium. Barriers for holes were 0.7 eV too high on average, and Al₂O₃'s and HfO₂'s on silicon 0.9 to 2.3 eV too high. Nine of the alloy channels weren't compared, SiGe among them. The channel's gap, which the barrier for electrons subtracts, is unchecked, as are the density, the permittivity and the bonds.", "properties": {}}, "caveats": ["The potential feels no long-range field, and it sets where the ions near the interface end up, and so the interface's dipole. Melting eight pairs again in r²SCAN moved their mean barriers by up to 0.7 eV, and the standard errors leave that out.", "A stack has a gap if r²SCAN gives it over 0.3 eV at its one k-point. The others are averaged in, and the mean is unsound if they are the majority.", "By our own rule, a cell is partly crystallised if its cations' strongest Bragg peak is over half a perfect crystal's. Glassy ones have 0.15 to 0.4 of it, and some lie between.", "The hybrid's gaps of these glasses can miss those of real films by about 2 eV either way. Silica's is 9.9 eV against a measured 8.9 (Afanas'ev and Stesmans, 2000)."], "this_stack": {"electron_barrier_ev": 2.67, "hole_barrier_ev": 3.177, "r2scan_gap_at_one_k_point_ev": 1.441}, "mean_of_all_stacks": {"electron_barrier_ev": 2.43, "hole_barrier_ev": 3.416, "percent_with_a_gap": 100.0}, "partly_crystallised": false, "strongest_bragg_peak_of_the_cations": 0.216, "mean_atom_of_the_channel_faces": {"bonds_to_insulator_anions": 2.312, "bonds_to_insulator_cations": 0.25, "bonds_along_the_face": 0.0, "share_with_under_four_bonds": 0.0}, "largest_force_left_ev_angstrom": 0.134, "quench_ps": 13.8, "structure_from_learned_potential": {"lattice_angstrom": [[11.782, 0.0, 0.0], [0.0, 11.782, 0.0], [0.0, 0.0, 34.028]], "sites_fractional": [["Ga", 0.9877, 0.0202, 0.4143], ["In", 0.2648, 0.2591, 0.4249], ["Ga", 0.0246, 0.4853, 0.4235], ["In", 0.2129, 0.7319, 0.4281], ["Ga", 0.5374, 0.976, 0.4568], ["In", 0.7426, 0.2793, 0.4357], ["Ga", 0.4708, 0.4963, 0.4367], ["In", 0.7954, 0.7716, 0.4346], ["As", 0.1272, 0.3673, 0.3792], ["As", 0.4033, 0.1143, 0.3948], ["As", 0.1132, 0.8808, 0.3848], ["As", 0.3814, 0.6351, 0.3906], ["As", 0.6007, 0.3878, 0.39], ["As", 0.8648, 0.1532, 0.3814], ["As", 0.6223, 0.8718, 0.3974], ["As", 0.893, 0.6212, 0.3898], ["Ga", 0.9989, 0.2506, 0.3412], ["In", 0.262, 0.0105, 0.3471], ["Ga", 0.9991, 0.7479, 0.3444], ["In", 0.2596, 0.5089, 0.3438], ["Ga", 0.4968, 0.2487, 0.348], ["In", 0.7438, 0.9987, 0.3468], ["Ga", 0.5024, 0.7543, 0.3481], ["In", 0.7469, 0.5013, 0.3474], ["As", 0.1151, 0.125, 0.3029], ["As", 0.385, 0.375, 0.3029], ["As", 0.1151, 0.625, 0.3029], ["As", 0.385, 0.875, 0.3029], ["As", 0.6151, 0.125, 0.3029], ["As", 0.885, 0.375, 0.3029], ["As", 0.6151, 0.625, 0.3029], ["As", 0.885, 0.875, 0.3029], ["Ga", 0.0, 0.0, 0.2597], ["In", 0.25, 0.25, 0.2597], ["Ga", 0.0, 0.5, 0.2597], ["In", 0.25, 0.75, 0.2597], ["Ga", 0.5, 0.0, 0.2597], ["In", 0.75, 0.25, 0.2597], ["Ga", 0.5, 0.5, 0.2597], ["In", 0.75, 0.75, 0.2597], ["As", 0.1151, 0.375, 0.2164], ["As", 0.385, 0.125, 0.2164], ["As", 0.1151, 0.875, 0.2164], ["As", 0.385, 0.625, 0.2164], ["As", 0.6151, 0.375, 0.2164], ["As", 0.885, 0.125, 0.2164], ["As", 0.6151, 0.875, 0.2164], ["As", 0.885, 0.625, 0.2164], ["Ga", 0.0, 0.25, 0.1731], ["In", 0.25, 0.0, 0.1731], ["Ga", 0.0, 0.75, 0.1731], ["In", 0.25, 0.5, 0.1731], ["Ga", 0.5, 0.25, 0.1731], ["In", 0.75, 0.0, 0.1731], ["Ga", 0.5, 0.75, 0.1731], ["In", 0.75, 0.5, 0.1731], ["As", 0.1151, 0.125, 0.1298], ["As", 0.385, 0.375, 0.1298], ["As", 0.1151, 0.625, 0.1298], ["As", 0.385, 0.875, 0.1298], ["As", 0.6151, 0.125, 0.1298], ["As", 0.885, 0.375, 0.1298], ["As", 0.6151, 0.625, 0.1298], ["As", 0.885, 0.875, 0.1298], ["Ga", 0.0011, 0.9983, 0.0859], ["In", 0.2564, 0.2445, 0.0871], ["Ga", 0.0037, 0.5, 0.0863], ["In", 0.2512, 0.7514, 0.0871], ["Ga", 0.4989, 0.006, 0.0842], ["In", 0.7552, 0.2425, 0.0866], ["Ga", 0.5055, 0.4964, 0.089], ["In", 0.7492, 0.751, 0.0862], ["As", 0.1355, 0.3825, 0.0467], ["As", 0.3858, 0.1387, 0.0361], ["As", 0.1325, 0.8935, 0.0428], ["As", 0.3793, 0.608, 0.0487], ["As", 0.6304, 0.3826, 0.0466], ["As", 0.8902, 0.1243, 0.0399], ["As", 0.6232, 0.8851, 0.0422], ["As", 0.8902, 0.6296, 0.0434], ["Ga", 0.0122, 0.2718, 0.005], ["In", 0.2173, 0.057, 0.9915], ["Ga", 0.0493, 0.7305, 0.0086], ["In", 0.2685, 0.4919, 0.9913], ["Ga", 0.5015, 0.2916, 0.0009], ["In", 0.7729, 0.9921, 0.99], ["Ga", 0.4823, 0.7527, 0.0151], ["In", 0.778, 0.4824, 0.9988], ["Ta", 0.0805, 0.233, 0.7486], ["O", 0.2094, 0.7729, 0.9141], ["O", 0.8643, 0.198, 0.674], ["Al", 0.2826, 0.3706, 0.5006], ["Ta", 0.4346, 0.6552, 0.6063], ["Ta", 0.2988, 0.1467, 0.7944], ["O", 0.3447, 0.8088, 0.9904], ["Ta", 0.612, 0.7995, 0.9258], ["O", 0.9569, 0.5095, 0.5973], ["O", 0.6092, 0.1601, 0.5481], ["O", 0.0639, 0.1153, 0.4489], ["Ta", 0.7438, 0.6037, 0.68], ["O", 0.6718, 0.9998, 0.4892], ["Al", 0.4243, 0.952, 0.5238], ["O", 0.274, 0.7033, 0.4863], ["O", 0.087, 0.2404, 0.6946], ["O", 0.1157, 0.5973, 0.9893], ["O", 0.0738, 0.8062, 0.6234], ["Ta", 0.9801, 0.6989, 0.7126], ["O", 0.9466, 0.6463, 0.6602], ["O", 0.8774, 0.9372, 0.4421], ["O", 0.8482, 0.9564, 0.5236], ["O", 0.7448, 0.593, 0.6189], ["Al", 0.4626, 0.4108, 0.8427], ["Al", 0.3747, 0.9082, 0.8301], ["O", 0.3477, 0.3276, 0.8291], ["O", 0.2544, 0.9966, 0.9373], ["Al", 0.8273, 0.4627, 0.6181], ["O", 0.2438, 0.1974, 0.8997], ["O", 0.851, 0.167, 0.4732], ["O", 0.9367, 0.5944, 0.9329], ["Ta", 0.6853, 0.0109, 0.55], ["O", 0.799, 0.4585, 0.6695], ["Al", 0.5095, 0.6714, 0.8485], ["O", 0.1661, 0.2455, 0.805], ["O", 0.5641, 0.3764, 0.8054], ["O", 0.2571, 0.7416, 0.7738], ["O", 0.3987, 0.2121, 0.7596], ["O", 0.1238, 0.5836, 0.4489], ["O", 0.9226, 0.8453, 0.7166], ["O", 0.3567, 0.7324, 0.6994], ["O", 0.5098, 0.5929, 0.4807], ["Ta", 0.9059, 0.2226, 0.574], ["Al", 0.2107, 0.3822, 0.8257], ["O", 0.3586, 0.3983, 0.4552], ["O", 0.4251, 0.5533, 0.8371], ["O", 0.3975, 0.1112, 0.8416], ["O", 0.982, 0.2077, 0.9026], ["O", 0.933, 0.3983, 0.9806], ["Al", 0.4199, 0.7093, 0.4973], ["Al", 0.2481, 0.6426, 0.6756], ["O", 0.4501, 0.0698, 0.4922], ["O", 0.106, 0.1919, 0.9701], ["O", 0.5269, 0.9389, 0.8245], ["Ta", 0.1341, 0.62, 0.5073], ["Al", 0.1763, 0.9141, 0.9036], ["O", 0.0547, 0.6214, 0.7516], ["O", 0.5288, 0.6949, 0.9659], ["Ta", 0.121, 0.2839, 0.912], ["O", 0.2614, 0.5375, 0.7145], ["O", 0.7525, 0.7724, 0.6608], ["O", 0.3117, 0.9776, 0.7877], ["O", 0.0213, 0.793, 0.9605], ["O", 0.5933, 0.1494, 0.7893], ["O", 0.592, 0.5887, 0.6954], ["Ta", 0.7985, 0.1592, 0.7197], ["Ta", 0.6086, 0.1118, 0.9264], ["O", 0.8863, 0.7368, 0.5755], ["Al", 0.1615, 0.5207, 0.7537], ["O", 0.1893, 0.1166, 0.7516], ["O", 0.2217, 0.4915, 0.5209], ["O", 0.5615, 0.6452, 0.8963], ["O", 0.6268, 0.1379, 0.8727], ["O", 0.4622, 0.8501, 0.4859], ["O", 0.9679, 0.378, 0.4592], ["O", 0.5572, 0.3933, 0.5189], ["O", 0.5244, 0.5175, 0.5877], ["O", 0.7795, 0.119, 0.9397], ["O", 0.728, 0.9064, 0.5905], ["Ta", 0.5172, 0.5154, 0.9346], ["Al", 0.7994, 0.8801, 0.8519], ["O", 0.5921, 0.2224, 0.4628], ["Ta", 0.037, 0.6386, 0.6118], ["O", 0.8997, 0.3255, 0.5263], ["Ta", 0.1882, 0.8556, 0.5782], ["O", 0.8394, 0.0203, 0.8634], ["O", 0.368, 0.2716, 0.5241], ["O", 0.3895, 0.7566, 0.8336], ["O", 0.7611, 0.4456, 0.4621], ["Al", 0.0076, 0.1669, 0.6603], ["O", 0.6107, 0.7011, 0.8124], ["O", 0.0463, 0.9775, 0.8992], ["O", 0.5894, 0.2284, 0.9625], ["O", 0.1271, 0.6848, 0.5621], ["O", 0.48, 0.3995, 0.7251], ["O", 0.7528, 0.897, 0.8041], ["O", 0.5558, 0.7445, 0.6196], ["O", 0.1725, 0.2864, 0.4798], ["Ta", 0.4401, 0.5487, 0.7134], ["Ta", 0.1349, 0.9095, 0.6647], ["O", 0.8331, 0.6297, 0.7245], ["O", 0.6589, 0.49, 0.9542], ["O", 0.2754, 0.9544, 0.8666], ["O", 0.867, 0.9272, 0.9424], ["O", 0.8217, 0.7437, 0.4929], ["O", 0.7409, 0.5083, 0.5401], ["O", 0.2452, 0.9394, 0.704], ["O", 0.6834, 0.8032, 0.736], ["Ta", 0.9288, 0.8121, 0.5275], ["O", 0.2165, 0.9619, 0.6206], ["Al", 0.5487, 0.0859, 0.833], ["O", 0.1609, 0.5849, 0.6376], ["O", 0.2954, 0.912, 0.5429], ["O", 0.9249, 0.1786, 0.754], ["Ta", 0.9115, 0.0581, 0.9084], ["O", 0.3522, 0.5881, 0.9396], ["O", 0.1405, 0.4154, 0.9464], ["O", 0.0564, 0.9021, 0.553], ["O", 0.507, 0.417, 0.8927], ["O", 0.4319, 0.4141, 0.974], ["O", 0.6796, 0.2622, 0.7287], ["O", 0.4764, 0.8642, 0.754], ["O", 0.7541, 0.013, 0.7089], ["O", 0.6248, 0.9532, 0.9483], ["O", 0.8991, 0.788, 0.8748], ["O", 0.6549, 0.6964, 0.5522], ["Al", 0.3346, 0.6343, 0.8028], ["O", 0.9833, 0.5569, 0.5108], ["Ta", 0.5189, 0.233, 0.5107], ["Ta", 0.5775, 0.5446, 0.5373], ["O", 0.4511, 0.8346, 0.911], ["Ta", 0.7164, 0.7482, 0.5988], ["O", 0.1278, 0.3797, 0.8683], ["O", 0.0209, 0.1633, 0.5331], ["O", 0.5398, 0.9515, 0.5557], ["Ta", 0.3274, 0.8412, 0.7396], ["Al", 0.7767, 0.8648, 0.703], ["O", 0.0162, 0.2051, 0.612], ["O", 0.8124, 0.3309, 0.5973], ["Ta", 0.0154, 0.2289, 0.484], ["Ta", 0.6186, 0.8339, 0.7844], ["O", 0.4378, 0.6609, 0.546], ["O", 0.1337, 0.7498, 0.6914], ["Ta", 0.5483, 0.2835, 0.7629], ["O", 0.3861, 0.5759, 0.6531], ["O", 0.7499, 0.7391, 0.9491], ["O", 0.8023, 0.1077, 0.5752], ["Ta", 0.9007, 0.7515, 0.9283], ["O", 0.4348, 0.6064, 0.7626], ["O", 0.0951, 0.3889, 0.7548], ["O", 0.0496, 0.7645, 0.4942], ["O", 0.3074, 0.7494, 0.6045], ["Al", 0.0263, 0.5067, 0.9605], ["Ta", 0.3453, 0.7503, 0.9398], ["O", 0.028, 0.0213, 0.6695], ["Al", 0.3291, 0.0747, 0.8952], ["O", 0.4555, 0.0847, 0.9202], ["Ta", 0.8538, 0.4638, 0.505], ["Al", 0.8172, 0.0228, 0.478], ["O", 0.2273, 0.5188, 0.8007], ["O", 0.6774, 0.8388, 0.8789]]}, "structure_after_r2scan": {"lattice_angstrom": [[11.782, 0.0, 0.0], [0.0, 11.782, 0.0], [0.0, 0.0, 34.028]], "sites_fractional": [["Ga", 0.9875, 0.0098, 0.4158], ["In", 0.2628, 0.2508, 0.4253], ["Ga", 0.0212, 0.4745, 0.4252], ["In", 0.2109, 0.7231, 0.43], ["Ga", 0.5387, 0.9584, 0.4593], ["In", 0.7423, 0.2664, 0.4367], ["Ga", 0.4698, 0.4844, 0.4375], ["In", 0.7949, 0.7622, 0.4361], ["As", 0.1254, 0.361, 0.3803], ["As", 0.4034, 0.1097, 0.3948], ["As", 0.1144, 0.8734, 0.3858], ["As", 0.3812, 0.6292, 0.3924], ["As", 0.6006, 0.3788, 0.3911], ["As", 0.867, 0.1461, 0.3827], ["As", 0.6205, 0.8638, 0.3988], ["As", 0.893, 0.6143, 0.3906], ["Ga", 0.9964, 0.2477, 0.3414], ["In", 0.2601, 0.0084, 0.3474], ["Ga", 0.9974, 0.7447, 0.3449], ["In", 0.2566, 0.5055, 0.3447], ["Ga", 0.4939, 0.246, 0.3479], ["In", 0.741, 0.9955, 0.3476], ["Ga", 0.4993, 0.7502, 0.3483], ["In", 0.7437, 0.4976, 0.3481], ["As", 0.1151, 0.125, 0.3029], ["As", 0.385, 0.375, 0.3029], ["As", 0.1151, 0.625, 0.3029], ["As", 0.385, 0.875, 0.3029], ["As", 0.6151, 0.125, 0.3029], ["As", 0.885, 0.375, 0.3029], ["As", 0.6151, 0.625, 0.3029], ["As", 0.885, 0.875, 0.3029], ["Ga", 0.0, 0.0, 0.2597], ["In", 0.25, 0.25, 0.2597], ["Ga", 0.0, 0.5, 0.2597], ["In", 0.25, 0.75, 0.2597], ["Ga", 0.5, 0.0, 0.2597], ["In", 0.75, 0.25, 0.2597], ["Ga", 0.5, 0.5, 0.2597], ["In", 0.75, 0.75, 0.2597], ["As", 0.1151, 0.375, 0.2164], ["As", 0.385, 0.125, 0.2164], ["As", 0.1151, 0.875, 0.2164], ["As", 0.385, 0.625, 0.2164], ["As", 0.6151, 0.375, 0.2164], ["As", 0.885, 0.125, 0.2164], ["As", 0.6151, 0.875, 0.2164], ["As", 0.885, 0.625, 0.2164], ["Ga", 0.0, 0.25, 0.1731], ["In", 0.25, 0.0, 0.1731], ["Ga", 0.0, 0.75, 0.1731], ["In", 0.25, 0.5, 0.1731], ["Ga", 0.5, 0.25, 0.1731], ["In", 0.75, 0.0, 0.1731], ["Ga", 0.5, 0.75, 0.1731], ["In", 0.75, 0.5, 0.1731], ["As", 0.1151, 0.125, 0.1298], ["As", 0.385, 0.375, 0.1298], ["As", 0.1151, 0.625, 0.1298], ["As", 0.385, 0.875, 0.1298], ["As", 0.6151, 0.125, 0.1298], ["As", 0.885, 0.375, 0.1298], ["As", 0.6151, 0.625, 0.1298], ["As", 0.885, 0.875, 0.1298], ["Ga", 0.001, 0.9971, 0.0859], ["In", 0.2576, 0.2427, 0.0872], ["Ga", 0.0026, 0.4991, 0.0861], ["In", 0.2516, 0.7504, 0.0869], ["Ga", 0.4987, 0.0047, 0.0849], ["In", 0.755, 0.2429, 0.086], ["Ga", 0.5061, 0.4951, 0.0889], ["In", 0.7499, 0.75, 0.0858], ["As", 0.1321, 0.3777, 0.047], ["As", 0.3839, 0.1303, 0.037], ["As", 0.1275, 0.8867, 0.0424], ["As", 0.376, 0.6022, 0.0488], ["As", 0.629, 0.3817, 0.0456], ["As", 0.8882, 0.1196, 0.0399], ["As", 0.6207, 0.8841, 0.0423], ["As", 0.8859, 0.6233, 0.0421], ["Ga", 0.0097, 0.2637, 0.0052], ["In", 0.2122, 0.0487, 0.9929], ["Ga", 0.0474, 0.7207, 0.0081], ["In", 0.2652, 0.4807, 0.9919], ["Ga", 0.5003, 0.279, 0.0023], ["In", 0.7701, 0.9854, 0.9907], ["Ga", 0.4784, 0.751, 0.0168], ["In", 0.7741, 0.4777, 0.9951], ["Ta", 0.0705, 0.2025, 0.7549], ["O", 0.213, 0.7599, 0.9158], ["O", 0.8531, 0.1703, 0.6789], ["Al", 0.2815, 0.3573, 0.5016], ["Ta", 0.4298, 0.634, 0.6076], ["Ta", 0.2919, 0.1212, 0.797], ["O", 0.3406, 0.8033, 0.9906], ["Ta", 0.6091, 0.7855, 0.9272], ["O", 0.9522, 0.4916, 0.5982], ["O", 0.609, 0.1443, 0.5485], ["O", 0.0609, 0.0998, 0.4524], ["Ta", 0.7365, 0.5816, 0.6809], ["O", 0.6734, 0.9816, 0.4912], ["Al", 0.4232, 0.9358, 0.526], ["O", 0.2722, 0.6905, 0.4883], ["O", 0.0649, 0.2352, 0.7018], ["O", 0.1129, 0.5861, 0.9892], ["O", 0.0705, 0.7885, 0.6258], ["Ta", 0.9731, 0.6759, 0.7132], ["O", 0.9398, 0.6285, 0.6608], ["O", 0.877, 0.9257, 0.4431], ["O", 0.8505, 0.9424, 0.5255], ["O", 0.7403, 0.5746, 0.6198], ["Al", 0.4436, 0.3853, 0.8409], ["Al", 0.3685, 0.8862, 0.833], ["O", 0.3277, 0.3064, 0.8234], ["O", 0.2484, 0.9889, 0.9385], ["Al", 0.8217, 0.4449, 0.6183], ["O", 0.2423, 0.1892, 0.8999], ["O", 0.8498, 0.1537, 0.4755], ["O", 0.9286, 0.5827, 0.9347], ["Ta", 0.6848, 0.995, 0.5513], ["O", 0.7944, 0.4383, 0.6696], ["Al", 0.501, 0.6484, 0.8501], ["O", 0.15, 0.1953, 0.8116], ["O", 0.5506, 0.3473, 0.8062], ["O", 0.2496, 0.7216, 0.7745], ["O", 0.392, 0.1792, 0.7597], ["O", 0.1221, 0.573, 0.4503], ["O", 0.915, 0.8223, 0.7185], ["O", 0.351, 0.7099, 0.7003], ["O", 0.5085, 0.5775, 0.4829], ["Ta", 0.9048, 0.2054, 0.5767], ["Al", 0.1866, 0.3574, 0.8196], ["O", 0.3563, 0.3883, 0.4563], ["O", 0.419, 0.5308, 0.837], ["O", 0.3958, 0.098, 0.8426], ["O", 0.9775, 0.1923, 0.9033], ["O", 0.9301, 0.3895, 0.9811], ["Al", 0.4184, 0.6937, 0.4992], ["Al", 0.2418, 0.6209, 0.6768], ["O", 0.4501, 0.0526, 0.4937], ["O", 0.1044, 0.1843, 0.9708], ["O", 0.5196, 0.9187, 0.8265], ["Ta", 0.1322, 0.6059, 0.5082], ["Al", 0.1731, 0.8997, 0.9062], ["O", 0.0426, 0.5853, 0.7501], ["O", 0.5249, 0.6927, 0.9681], ["Ta", 0.116, 0.2727, 0.9104], ["O", 0.2525, 0.514, 0.7154], ["O", 0.7442, 0.7513, 0.6628], ["O", 0.3037, 0.9551, 0.7908], ["O", 0.0225, 0.7807, 0.9593], ["O", 0.5919, 0.1229, 0.7893], ["O", 0.5848, 0.5621, 0.6962], ["Ta", 0.7865, 0.132, 0.7244], ["Ta", 0.6042, 0.0977, 0.9272], ["O", 0.8848, 0.7199, 0.5777], ["Al", 0.1582, 0.4985, 0.7558], ["O", 0.1822, 0.0958, 0.7503], ["O", 0.2194, 0.4777, 0.5223], ["O", 0.5488, 0.6255, 0.8982], ["O", 0.6236, 0.1185, 0.8733], ["O", 0.4622, 0.8338, 0.4882], ["O", 0.9679, 0.3667, 0.4618], ["O", 0.5565, 0.3762, 0.5198], ["O", 0.5184, 0.4981, 0.5884], ["O", 0.7766, 0.1047, 0.9399], ["O", 0.7273, 0.8875, 0.5915], ["Ta", 0.5061, 0.4881, 0.9322], ["Al", 0.7973, 0.8621, 0.8527], ["O", 0.5923, 0.2066, 0.4636], ["Ta", 0.0309, 0.6221, 0.6121], ["O", 0.899, 0.3104, 0.5286], ["Ta", 0.1866, 0.8392, 0.5806], ["O", 0.8367, 0.0031, 0.8635], ["O", 0.3673, 0.2567, 0.5242], ["O", 0.3817, 0.735, 0.8353], ["O", 0.7602, 0.4312, 0.4638], ["Al", 0.9981, 0.1536, 0.6657], ["O", 0.6034, 0.6806, 0.8147], ["O", 0.0425, 0.9614, 0.9006], ["O", 0.5894, 0.2108, 0.9652], ["O", 0.1219, 0.6708, 0.5634], ["O", 0.4671, 0.3746, 0.7267], ["O", 0.7477, 0.8762, 0.8051], ["O", 0.5507, 0.7239, 0.6207], ["O", 0.1712, 0.2738, 0.4808], ["Ta", 0.433, 0.524, 0.7143], ["Ta", 0.1297, 0.8918, 0.6672], ["O", 0.8254, 0.6085, 0.7253], ["O", 0.6489, 0.4711, 0.9518], ["O", 0.2717, 0.9414, 0.8686], ["O", 0.8636, 0.9138, 0.944], ["O", 0.8203, 0.7333, 0.4948], ["O", 0.739, 0.4902, 0.5419], ["O", 0.2421, 0.919, 0.7059], ["O", 0.6757, 0.7758, 0.7387], ["Ta", 0.9288, 0.797, 0.5297], ["O", 0.2135, 0.9436, 0.6237], ["Al", 0.5451, 0.0662, 0.8339], ["O", 0.1533, 0.567, 0.6387], ["O", 0.295, 0.896, 0.5458], ["O", 0.9146, 0.1476, 0.7587], ["Ta", 0.908, 0.0434, 0.9085], ["O", 0.3523, 0.5733, 0.9413], ["O", 0.1351, 0.4054, 0.944], ["O", 0.0555, 0.8877, 0.5556], ["O", 0.4902, 0.3874, 0.8911], ["O", 0.4251, 0.3954, 0.9741], ["O", 0.6696, 0.2401, 0.7296], ["O", 0.4707, 0.8439, 0.7555], ["O", 0.7415, 0.9864, 0.7129], ["O", 0.6212, 0.9392, 0.9481], ["O", 0.8991, 0.7725, 0.8754], ["O", 0.6537, 0.679, 0.5532], ["Al", 0.3271, 0.6145, 0.8039], ["O", 0.9802, 0.546, 0.5123], ["Ta", 0.5177, 0.2156, 0.5111], ["Ta", 0.5755, 0.5266, 0.5383], ["O", 0.45, 0.8235, 0.9108], ["Ta", 0.7118, 0.7304, 0.6001], ["O", 0.1141, 0.3602, 0.865], ["O", 0.0226, 0.152, 0.5363], ["O", 0.5392, 0.9366, 0.5576], ["Ta", 0.3229, 0.818, 0.7405], ["Al", 0.7679, 0.8397, 0.7058], ["O", 0.0088, 0.1919, 0.6172], ["O", 0.8068, 0.3126, 0.5982], ["Ta", 0.0145, 0.2156, 0.4865], ["Ta", 0.6122, 0.8127, 0.7867], ["O", 0.4362, 0.645, 0.5478], ["O", 0.1281, 0.7301, 0.6938], ["Ta", 0.5372, 0.2557, 0.7633], ["O", 0.379, 0.5533, 0.6545], ["O", 0.747, 0.725, 0.9512], ["O", 0.8015, 0.0901, 0.5776], ["Ta", 0.8969, 0.7408, 0.9291], ["O", 0.4264, 0.5852, 0.763], ["O", 0.1117, 0.3582, 0.769], ["O", 0.0491, 0.753, 0.4955], ["O", 0.3024, 0.7294, 0.606], ["Al", 0.0236, 0.496, 0.9603], ["Ta", 0.349, 0.7372, 0.9414], ["O", 0.0288, 0.009, 0.6737], ["Al", 0.3237, 0.0634, 0.897], ["O", 0.4506, 0.0749, 0.9216], ["Ta", 0.8533, 0.4481, 0.5066], ["Al", 0.819, 0.009, 0.4799], ["O", 0.2194, 0.5071, 0.8028], ["O", 0.6776, 0.8171, 0.8799]]}, "definitions": "The barrier for holes is the channel's valence edge less the insulator's, and that for electrons is the insulator's conduction edge less the channel's. By our own rule, the glass's valence edge passes over one filled level for every 20 anions, which in oxides usually puts it 0.2 to 0.7 eV under the highest, and with nitrogen can put it further. Its conduction edge passes over up to as many empty levels that are spread over fewer than ten atoms.", "run_times": ["r²SCAN and HSE06 on the channel's crystal in our DFT code (8 atoms): 279 s on 16 vCPUs (AMD EPYC).", "melt, quench and vibrations of the glass with PET-MAD, 6 runs (105 atoms): 1,544 to 1,998 s each on 4 vCPUs (AMD EPYC, Intel Xeon).", "r²SCAN relaxation of the glass in our DFT code, 6 runs (105 atoms): 143 to 488 s each on 16 vCPUs (AMD EPYC).", "levels of the glass in our DFT code, once with HSE06 and twice with dielectric-dependent PBE0, 6 runs (105 atoms): 181 to 343 s each on 16 vCPUs (AMD EPYC).", "melt and quench of the insulator on the channel with PET-MAD, 10 runs (249 atoms): 1,349 to 2,766 s each on 16 vCPUs (AMD EPYC).", "r²SCAN relaxation of the stack in our DFT code, 10 runs (249 atoms): 269 to 1,065 s each on 16 vCPUs (AMD EPYC, Intel Xeon)."]}